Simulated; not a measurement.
{"formula": "CoNiP2", "space_group": "Pmc2_1", "property": "relaxed structure and formation energy", "method": {"name": "r²SCAN", "program": "dft", "known_error": "On magnetic metals in our tests, it missed measured formation enthalpies by 0.08 eV per atom and volumes by 2% on average. Its competing phases and elements may have used any of our builds. Put on one zero, their energies agreed within 0.13 meV per atom in nine of ten, but about one magnetic run in fifty ended in another state."}, "notes": ["A learned potential took the relaxation's first steps, and DFT finished it. No distortion of lower symmetry was looked for, except any that an order of spins or orbitals brings, so the crystal may be unstable against one.", "The hull is built from a list of measured and predicted phases of these elements, in the same method. Most of those were relaxed by a learned potential and then loosely by DFT, which in a few left the potential's cell as it was.", "In our tests the cohesive energies of 22 transition metals missed by 0.4 eV per atom on average, and a compound carries its elements' errors in proportion.", "The states at the Fermi level are averaged over about 0.1 eV.", "A label such as P1 counts that element's sites, in the structure's order.", "Our list of phases has no other structure of this formula, so none was compared.", "r²SCAN puts the magnetic metals Cr, Fe and Co too low in energy beside many of their compounds, so one that has been made can seem unstable, most of all where that element is among its competing phases. In our tests, the formation energies of CoSb, Co₂P, Zr₂Co, HfCo₂, FeGe, FeSi and Cr₃Si lay about 0.1 to 0.2 eV per atom above measured ones, but those of Pt's alloys with Cr or Fe (CrPt₃, FePt, FePt₃ and Fe₃Pt) lay about as far below."], "caution": "Some of these results are doubtful; see the notes after them.", "values": {"formation_energy_eV_per_atom": -0.428, "energy_above_hull_meV_per_atom": 90, "cohesive_energy_eV_per_atom": 4.47, "band_gap_eV": 0.0, "states_at_fermi_level_per_eV_per_atom": 0.47, "unenhanced_sommerfeld_coefficient_mJ_per_K2_per_mol_of_atoms": 1.1, "density_g_per_cm3": 6.31, "volume_Å3_per_atom": 11.82, "magnetic_order": "antiferromagnetic", "kind_of_order_is_decided_in_this_method": true, "net_moment_μB_per_formula_unit": 0.0, "dimensions_of_bonding": 3, "is_polar": true, "nearest_neighbours_Å": {"Co–P": 2.22, "Ni–P": 2.27}, "neighbours": {"Co": "6 P at 2.22 to 2.31 Å and 2 Co at 2.51 Å [CoP₆ octahedron, angles 75 to 100°]", "Ni": "6 P at 2.27 to 2.35 Å and 2 Ni at 2.51 Å [NiP₆ octahedron, angles 74 to 98°]", "P1": "2 Co at 2.22 and 2.30 Å and 4 Ni (2 at 2.30 and 2 at 2.34 Å)", "P2": "2 Ni at 2.27 and 2.35 Å and 4 Co (2 at 2.28 and 2 at 2.31 Å)"}, "shortest_distances_of_other_pairs_Å": {"Co–Ni": 2.97}, "lowest_mixture_of_other_formulas": [{"formula": "CoP2", "space_group": "P2_1/c", "share_of_atoms": 0.5, "formation_energy_eV_per_atom": -0.519, "structure_is_from": "the Materials Project"}, {"formula": "Ni2P", "space_group": "Fm-3m", "share_of_atoms": 0.25, "formation_energy_eV_per_atom": -0.524, "structure_is_from": "Alexandria"}, {"formula": "CoNiP", "space_group": "P-62m", "share_of_atoms": 0.25, "formation_energy_eV_per_atom": -0.51, "structure_is_from": "the Materials Project"}], "energy_above_that_mixture_meV_per_atom": 90}, "structure": {"cell": {"a": 3.326, "b": 5.738, "c": 4.956}, "sites": [["Co", "2a", 0, 0.037, 0], ["Ni", "2b", 0.5, 0.4655, 0.0094], ["P", "2a", 0, 0.3247, 0.3], ["P", "2b", 0.5, 0.1635, 0.7126]], "relaxed_in": "r²SCAN", "before_relaxation": {"source": "a guess, made by putting other elements into another crystal's structure, and relaxing or resizing it with learned potentials", "space_group": "Pmc2_1", "cell": {"a": 3.305, "b": 5.612, "c": 5.024}, "sites": [["Co", "2a", 0, 0.0477, 0], ["Ni", "2b", 0.5, 0.4543, 0.0036], ["P", "2a", 0, 0.3242, 0.308], ["P", "2b", 0.5, 0.1627, 0.6994]]}}, "notes_on_the_results": {"notes": ["Through its 6 P, Co shares faces with 2 Co, edges with 2 Co and 4 Ni, and corners with 4 Co (Co–P–Co 131°) and 8 Ni. Through its 6 P, Ni shares faces with 2 Ni, edges with 4 Co and 2 Ni, and corners with 8 Co and 4 Ni (Ni–P–Ni 128°).", "The formation energy is relative to ferromagnetic fcc Co (lower in r²SCAN than its usual form), ferromagnetic fcc Ni and black P (measured enthalpies usually start from red P or else from white P, which lies higher).", "The Ni₂P in the mixture lies 33 meV per atom below a measured form, which is in space group P-62m (COD 1537576).", "The relaxed crystal is itself among the listed phases, one built by analogy with a form of MnCoP₂.", "DFT often gives a metal weak moments that the real one lacks, so this one's may not be real."]}, "run_times": {"relaxation_and_ground_state": ["The learned potential PET-OMat, first guess at the structure, which DFT may not use (8 atoms): 8 s on 4 vCPUs (AMD EPYC).", "r²SCAN single point, 8 runs (8 atoms): from 12 s (512 k-points, light settings) to 53 s (480 k-points, spin-polarised, light settings) on 4 vCPUs, summing to 3.6 min.", "r²SCAN single point, 12 runs (spin-polarised): from 10 s (16 atoms, 252 k-points, light settings) to 30 s (16 atoms, 504 k-points) on 16 vCPUs (AMD EPYC), summing to 3.8 min.", "r²SCAN relaxation, 4 runs: from 14 s (8 atoms, 924 k-points, 5 steps) to 57 s (16 atoms, 504 k-points, spin-polarised, 6 steps) on 16 vCPUs (AMD EPYC), summing to 2.4 min.", "r²SCAN single point with band energies (16 atoms, 504 k-points, bands at 211 k-points, spin-polarised): 58 s on 16 vCPUs (AMD EPYC).", "Together these used 2.1 vCPU-hours."]}}